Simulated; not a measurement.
{"formula": "Ba3MoN3", "space_group": "P6_3/m", "property": "Bader charges", "method": {"name": "r²SCAN+rVV10, with Bader's analysis of the density", "program": "our DFT code", "known_error": "In our tests on over 100 crystals, our DFT code's and VASP's mean charges of an element differed by 0.01 e in the median, and by about 0.3 e at most, in perchlorates, where our DFT code's match a calculation with all the electrons."}, "notes": ["A Bader charge is not an oxidation state: in a salt it's usually smaller, and in an alloy it also counts how the atoms share the space.", "Our own script averages the atoms' charges, and gives any maximum of the density on a bond between two like atoms of a non-metal or metalloid to those atoms.", "Electrons between the atoms, as in an electride, count as an atom's unless the density has a maximum there."], "caution": "The crystal's structure or ground state is in some doubt; see the notes after the results.", "values": {"mean_charges_e": {"Ba": 1.24, "Mo": 1.22, "N": -1.58}, "mean_basin_volumes_Å3": {"Ba": 29.3, "Mo": 20.3, "N": 18.4}, "electrons_outside_the_atoms_per_formula_unit": 0.2}, "structure": {"cell": {"a": 8.358, "c": 5.559}, "sites": [["Ba", "6h", 0.3565, 0.0915, 0.25], ["Mo", "2c", "1/3", "2/3", 0.25], ["N", "6h", 0.1234, 0.6862, 0.25]], "relaxed_in": "r²SCAN+rVV10", "starting_structure": "a calculated one from the Materials Project"}, "ground_state": {"method": "r²SCAN+rVV10", "program": "our DFT code", "energy_above_hull_meV_per_atom": 17, "magnetic_order": "none"}, "notes_on_the_results": {"notes": ["The density has maxima away from the nuclei, whose 0.20 electrons per formula unit belong to no atom.", "The basins leave out 3% of the cell, where the density is under 0.001 electrons per bohr³ or belongs to no atom.", "The remaining notes are on the crystal's structure and ground state.", "The ground state's bands, in r²SCAN+rVV10, touch or overlap only slightly, and that functional can close a real gap."]}, "run_times": {"this_property": ["Our DFT code, r²SCAN+rVV10 single point with Bader charges (14 atoms, 324 k-points): 15 s on 16 vCPUs (Intel Xeon)."]}}